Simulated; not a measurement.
{"formula": "K2SrF6", "space_group": "P-1", "property": "electric field gradients and quadrupole couplings", "method": {"name": "r²SCAN", "program": "dft", "known_error": "In our tests on 74 crystals, 83 quadrupole couplings of various elements lay typically 10% from the measured ones, and within 25% four times in five, though small ones can be far off."}, "notes": ["The gradients are for atoms at rest. Vzz is the tensor's principal value of largest size. A coupling is the size of eQVzz/h, for the isotope's tabulated quadrupole moment Q (Stone, IAEA, INDC(NDS)-0833, 2021). A site's number counts its element's sites in the structure's order.", "The remaining notes are on the crystal's structure and ground state.", "The gap of a halide in r²SCAN is typically 25 to 35% too narrow, by our tests."], "structure": {"cell": {"a": 3.686, "b": 6.34, "c": 6.975, "alpha": 104.9, "beta": 98.69, "gamma": 106.64}, "sites": [["K", "2i", 0.1497, 0.3987, 0.7062], ["Sr", "1a", 0, 0, 0], ["F", "2i", 0.2045, 0.3044, 0.3226], ["F", "2i", 0.4167, 0.0832, 0.4516], ["F", "2i", 0.4062, 0.7664, 0.0622]], "relaxed_in": "r²SCAN", "starting_structure": "a calculated one from the Alexandria database"}, "values": {"sites": {"K": {"Vzz_1e21_V_per_m2": -0.98, "asymmetry": 0.24, "Vzz_axis": "at 64° to its shortest bond (to F)", "isotope": "39K", "quadrupole_coupling_size_MHz": 1.42, "highest_NQR_line_MHz": 0.718}, "Sr": {"Vzz_1e21_V_per_m2": 7.76, "asymmetry": 0.49, "isotope": "87Sr", "quadrupole_coupling_size_MHz": 57.2, "highest_NQR_line_MHz": 9.35}, "F1": {"Vzz_1e21_V_per_m2": 9.43, "asymmetry": 0.09}, "F2": {"Vzz_1e21_V_per_m2": 48.6, "asymmetry": 0.04}, "F3": {"Vzz_1e21_V_per_m2": -1.33, "asymmetry": 0.39}}}, "ground_state": {"method": "r²SCAN", "program": "dft", "energy_above_hull_meV_per_atom": 75, "magnetic_order": "none"}, "run_times": {"this_property": ["r²SCAN single point with electric field gradients (9 atoms, 300 k-points): 4 s on 16 vCPUs (AMD EPYC)."]}}